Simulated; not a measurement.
{"formula": "InGa3Sb4", "space_group": "P-43m", "property": "Seebeck coefficient against doping and temperature", "of": {"carriers": "electrons"}, "method": {"name": "Boltzmann equation at a constant relaxation time, on r²SCAN's bands with spin–orbit coupling and without rVV10", "program": "The DFT code and BoltzTraP2 26.3.1", "known_error": "In our tests on six undoped semimetals at 300 K, it had the wrong sign in four, and missed the measured coefficients by 9 to 177 μV/K. In later tests with the DFT code on ScAs and WSi₂, whose bands overlap by over 1 eV, it had the right signs, and missed their small coefficients by up to 7 μV/K. In our tests on 18 doped crystals with gaps under 1 eV in r²SCAN, it missed 76 measured coefficients by 24 μV/K in the median, and nine in ten by under 100."}, "notes": ["BoltzTraP2 interpolated the bands from 86 k-points that symmetry leaves distinct, and misses further points near the edges by about 7 meV.", "Each mass is that of one parabolic band with as many electrons and the same conductivity or Seebeck coefficient. Those are of the electrons alone, and count the undoped crystal's own among them.", "While one sign of carrier conducts, the coefficient depends on how the relaxation time changes with energy, and not on its length. The second set of values has scattering in proportion to the density of states, which in doped crystals missed measurements by more, nearly always falling short, and sometimes had the wrong sign.", "Doping only moves the Fermi level in the static crystal's bands, which is crude at 10²¹ per cm³. Phonon drag and polarons are left out, and whether the crystal can be so doped or so heated isn't calculated.", "The remaining notes are on the crystal's structure and ground state.", "With spin–orbit coupling a gap in r²SCAN+rVV10 is usually too narrow, so it needn't be nearer the real one than the gap without."], "caution": "Some of these results are doubtful; see the notes after them.", "structure": {"cell": {"a": 6.211}, "sites": [["In", "1a", 0, 0, 0], ["Ga", "3c", 0, 0.5, 0.5], ["Sb", "4e", 0.2583, 0.2583, 0.2583]], "relaxed_in": "r²SCAN+rVV10", "starting_structure": "an ordered model of a disordered alloy, made by putting other elements into a structure from the Materials Project or the Crystallography Open Database and relaxing it with the learned potential PET-OMat"}, "values": {"net_doping_per_cm3": [1e+18, 1e+19, 1e+20, 1e+21], "seebeck_coefficient_microvolt_per_K": {"300 K": [-67, -81, -71, null], "600 K": [-108, -166, -128, null], "900 K": [-122, -199, -173, null]}, "seebeck_coefficient_with_scattering_by_density_of_states_microvolt_per_K": {"300 K": [26, 53, -17, null], "600 K": [11, 48, 13, null], "900 K": [2, 27, 41, null]}, "conductivity_over_relaxation_time_1e18_per_ohm_m_s": {"300 K": [0.67, 2.8, 16, null], "600 K": [0.91, 2.5, 16, null], "900 K": [1.9, 2.8, 15, null]}, "undoped_seebeck_coefficient_microvolt_per_K": {"300 K": -57, "600 K": -76, "900 K": -107}, "undoped_seebeck_coefficient_with_scattering_by_density_of_states_microvolt_per_K": {"300 K": -17, "600 K": 1, "900 K": -2}, "undoped_conductivity_over_relaxation_time_1e18_per_ohm_m_s": {"300 K": 0.31, "600 K": 0.81, "900 K": 1.9}, "undoped_carriers_of_each_sign_per_cm3": {"300 K": 2.6e+17, "600 K": 1.5e+18, "900 K": 6e+18}, "fermi_level_above_the_conduction_band_bottom_eV": {"300 K": [0.16, 0.33, 0.49, null], "600 K": [0.16, 0.27, 0.46, null], "900 K": [0.16, 0.22, 0.43, null]}, "conductivity_mass_in_electron_masses": {"300 K": [0.043, 0.1, 0.17, null], "600 K": [0.07, 0.11, 0.18, null], "900 K": [0.12, 0.14, 0.19, null]}, "seebeck_mass_in_electron_masses": {"300 K": [0.024, 0.13, 0.52, null], "600 K": [0.058, 0.17, 0.53, null], "900 K": [0.2, 0.26, 0.55, null]}, "highest_power_factor_over_relaxation_time_1e10_W_per_m_K2_s": {"300 K": 8.3, "600 K": 28, "900 K": 53}, "doping_at_that_power_factor_per_cm3": {"300 K": 1e+20, "600 K": 1e+20, "900 K": 2e+20}, "seebeck_coefficient_at_that_power_factor_microvolt_per_K": {"300 K": -68, "600 K": -116, "900 K": -145}, "gap_of_these_bands_eV": 0.0}, "ground_state": {"method": "r²SCAN+rVV10", "program": "dft", "energy_above_hull_meV_per_atom": 14, "magnetic_order": "none"}, "notes_on_the_results": {"notes": ["The undoped crystal's own electrons and holes change the coefficient by 10 μV/K or more up to 10¹⁸ per cm³ at 600 K and up to 10¹⁹ at 900 K, and the second set's often at heavier doping and lower temperature too. Those values hang on the gap, and on giving electrons and holes the same relaxation time. r²SCAN can close a real gap.", "The bands have next to no gap or overlap, against a gap of 0.20 eV without spin–orbit coupling. A narrow gap or an overlap can change much with the method, and these results with it.", "Within 0.3 eV of their bottom, the conduction bands have minima at Γ (one valley).", "The undoped values hang on the gap, and the coefficient above all on the assumption that electrons and holes have the same relaxation time. At 600 K the two sets disagree even in its sign, so the bands alone don't settle it.", "A null Seebeck coefficient at one doping is where the Fermi level would lie over 0.5 eV beyond the gap, which wasn't calculated.", "The highest power factor is sought among the dopings of 10¹⁷ to 10²¹ per cm³ that give the coefficient the carriers' own sign, and leave the Fermi level within 0.5 eV of the gap. At 300, 600 and 900 K it is still rising at one of those limits. At 300 K its coefficient is under 100 μV/K in size, so the carriers' own conduction of heat would leave a poor thermoelectric.", "The remaining notes are on the crystal's structure and ground state.", "In r²SCAN+rVV10, a gap as narrow as this crystal's is often half the real one, or less."]}, "run_times": {"this_property": ["r²SCAN single point, 2 runs (8 atoms): 6 s (54 k-points) and 9 s (256 k-points) on 4 vCPUs (AMD EPYC).", "r²SCAN single point with band energies, 3 runs (8 atoms, 5×5×5 k-mesh): from 7 s (bands at 2 k-points) to 12 s (bands at 36 k-points) on 4 vCPUs (AMD EPYC), summing to 27 s.", "r²SCAN+SOC single point with band energies, 4 runs (8 atoms, 5×5×5 k-mesh): from 11 s (bands at 10 k-points) to 18 s (bands at 31 k-points) on 16 vCPUs (AMD EPYC), summing to 57 s.", "BoltzTraP2, band interpolation and Boltzmann transport (8 atoms, 14 bands, 86 irreducible k-points): 8 s on 4 vCPUs (AMD EPYC).", "BoltzTraP2, band interpolation and search for valleys (8 atoms, 14 bands, 86 irreducible k-points): 8 s on 4 vCPUs (AMD EPYC).", "Together these used 19 vCPU-minutes."]}}